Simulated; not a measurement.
{"material": "TiPt₈ on AlGaN₂(0001)", "family": "contacts to nitride semiconductors", "design": {"semiconductor": "AlGaN2", "face": "(0001)", "contact": "TiPt8"}, "name": "TiPt₈ on AlGaN₂(0001)", "semiconductor": "AlGaN2", "semiconductor_face": "(0001)", "contact": "TiPt8", "contact_structure": "relaxed from COD 1522696", "contact_space_group": "I4/mmm", "spin": "none, so any magnetic order is left out", "terminating_element": null, "segregated_element": null, "method": "Periodic cells of alternating semiconductor and contact, each with two interfaces and its own orientation of the contact, which takes the strain. The learned potential PET-MAD chose each cell's endings and arrangement. Our DFT code then relaxed all but the semiconductor's middle in r²SCAN (PAW, 480 eV). A barrier joins r²SCAN's Fermi level to the bulk's HSE06 band edges through the electrostatic potential in that middle, with spin–orbit coupling in the valence edge. It is the named face's, and the interface energy is the mean of that face's and the opposite one's. The interface energy is against the bulk semiconductor and the strained contact, whose strain energy is the learned potential's, at the chemical potentials given, which are in the middle of any range that is left free, and against the pure element for any added atoms. That with no reservoir has each cell at the potentials that favour it least, of those that the two crystals allow with the difference between the two mixed elements held as given. A relaxation has settled once its forces are under 0.12 eV/Å and the next step promises under 0.03 eV, or once they are under 0.35 eV/Å and two steps have gained under 0.03 eV.", "check_against_measurements": {"summary": "This method failed its comparison with measurements on such contacts. Against published electron barriers of 13 contacts on GaN and AlN, it was 1.16 eV off (root mean square), though studies of n-type and p-type layers differ by more than that among themselves. Within one study, the difference between two contacts was 1.00 eV off, which is worse than the 0.42 eV of predicting none. AlGaN₂, BN, most compounds and interface energies are unchecked. That comparison came before the search was made to favour stoichiometric faces, and a rerun of most of its cases was still worse than predicting none. The calculated gaps of GaN and AlN are 3.15 and 5.61 eV, against a measured 3.43 (Liu et al., MRS Proceedings) and 6.02 (Physical Review B 82, 075208, 2010). So these values are this method's, and aren't known to be a real contact's.", "properties": {}}, "notes": ["with one cell, the barrier is that of the arrangement found, and another search could give a different one", "across this face the ordered alloy is a stack of pure planes, and each face is tried with only three of its four endings, so which parent compound's layer the contact meets, and a surplus of up to a plane, needn't be a preference", "on this polar face the barrier is rough, as the potential's slope in the semiconductor's middle is followed in a straight line to the face", "every interface is clean and at 0 K; the search lets the outer 3 to 4 Å of each crystal mix, which for a reactive metal can take up most or all of the contact, as that may be only 11 Å thick", "the search is short and can miss the lowest arrangement, and the barriers have no image lowering or band bending", "the k-mesh is shifted to leave out the zone's centre, so states at a band's very edge aren't sampled; a negative barrier means that the Fermi level lies in the band, and its size is rough", "VASP supplied the band edges' small steps from the k-mesh to the true extrema, and the spin–orbit shift", "the two mixed elements' chemical potentials differ as the energies of formation of AlN and GaN do, or as nearly as the contact allows", "in choosing the cells, any more or less N than a stoichiometric face has was priced at whichever end of the semiconductor's range of chemical potentials favours it least", "AlGaN₂ is an ordered crystal, which stands for the alloy with equal parts", "the search could add or remove outer atoms, so the element that meets the contact needn't be the one that usually ends this face"], "electron_barrier_eV": 2.54, "hole_barrier_eV": 1.64, "hse06_band_gap_eV": 4.18, "interface_energy_J_per_m2": 0.7, "interface_energy_with_no_reservoir_J_per_m2": 1.26, "values_are": "means over the cells", "cells_without_a_result": 0, "barrier_standard_error_eV": 0.27, "barrier_standard_error_is": "from the 0.27 eV by which such a contact's cells usually scatter", "chemical_potentials_against_the_elements_eV": {"Al": -2.6, "Ga": -0.65, "N": -0.65, "Ti": -2.2, "Pt": -0.28}, "cells": [{"contact_face": "(110)", "contact_strains_percent": [2.6, -3.6], "area_angstrom2": 68.5, "formula": "Al32Ga39N64Pt73Ti9", "electron_barrier_eV": 2.54, "hole_barrier_eV": 1.64, "interface_energy_J_per_m2": 0.7, "rough_electron_barrier_at_the_opposite_face_eV": 1.26, "k_mesh": [4, 4, 1], "largest_force_eV_per_angstrom": 0.078, "relaxation_settled": true, "thickest_mixed_layer_angstrom": 0.2, "contact_atoms": 82, "contact_atoms_over_3.6_angstrom_from_the_semiconductors": 63, "structure_from_the_learned_potential": {"lattice_angstrom": [[-6.291, 0.0, 0.0], [3.145, -10.896, 0.0], [1.589, 2.091, 40.464]], "species": ["Pt", "Ti", "Ti", "Ti", "Pt", "Pt", "Pt", "Pt", "Pt", "Pt", "Pt", "Pt", "Pt", "Pt", "Pt", "Pt", "Pt", "Pt", "Ga", "Ga", "Ga", "Ga", "Ga", "Ga", "Pt", "Ga", "N", "N", "N", "N", "N", "N", "N", "N", "Al", "Al", "Al", "Al", "Al", "Al", "Al", "Al", "N", "N", "N", "N", "N", "N", "N", "N", "Ga", "Ga", "Ga", "Ga", "Ga", "Ga", "Ga", "Ga", "N", "N", "N", "N", "N", "N", "N", "N", "Al", "Al", "Al", "Al", "Al", "Al", "Al", "Al", "N", "N", "N", "N", "N", "N", "N", "N", "Ga", "Ga", "Ga", "Ga", "Ga", "Ga", "Ga", "Ga", "N", "N", "N", "N", "N", "N", "N", "N", "Al", "Al", "Al", "Al", "Al", "Al", "Al", "Al", "N", "N", "N", "N", "N", "N", "N", "N", "Ga", "Ga", "Ga", "Ga", "Ga", "Ga", "Ga", "Ga", "N", "N", "N", "N", "N", "N", "N", "N", "Al", "Al", "Al", "Al", "Al", "Al", "Al", "Al", "N", "N", "N", "N", "N", "N", "N", "N", "Ga", "Ga", "Ga", "Ga", "Ga", "Ga", "Ga", "Ga", "Pt", "Pt", "Pt", "Pt", "Pt", "Pt", "Pt", "Pt", "Pt", "Ti", "Ti", "Ti", "Pt", "Pt", "Pt", "Pt", "Pt", "Pt", "Pt", "Pt", "Pt", "Pt", "Pt", "Pt", "Pt", "Pt", "Pt", "Pt", "Pt", "Pt", "Pt", "Pt", "Pt", "Pt", "Pt", "Pt", "Ti", "Ti", "Ti", "Pt", "Pt", "Pt", "Pt", "Pt", "Pt", "Pt", "Pt", "Pt", "Pt", "Pt", "Pt", "Pt", "Pt", "Pt", "Pt", "Pt", "Pt", "Pt", "Pt", "Pt", "Pt", "Pt", "Pt"], "cartesian_positions_angstrom": [[0.111, -8.715, -13.794], [-2.286, -7.491, -13.77], [-4.345, -0.221, -13.738], [-3.34, -3.857, -13.709], [1.671, -6.209, -13.721], [2.698, -9.945, -13.733], [-2.013, -1.517, -13.689], [-0.985, -5.067, -13.674], [0.637, -2.551, -13.572], [-0.295, -6.889, -11.817], [0.694, -10.522, -11.834], [2.092, -8.1, -11.798], [-1.757, -9.298, -11.826], [-1.398, -3.253, -11.621], [1.084, -4.511, -11.602], [-2.787, -5.745, -11.487], [-3.863, -2.023, -11.394], [-0.005, -0.786, -11.362], [1.531, -6.457, -9.954], [-3.133, -3.869, -9.898], [-1.898, -1.165, -9.88], [2.702, -9.421, -9.869], [0.265, -3.082, -9.849], [-4.482, -0.224, -9.767], [-0.039, -8.926, -9.79], [-1.476, -6.786, -9.725], [1.58, -6.346, -7.971], [0.05, -3.567, -7.953], [-3.196, -9.12, -7.939], [-1.616, -0.953, -7.932], [-3.129, -3.66, -7.945], [-4.703, -0.855, -7.889], [-1.57, -6.372, -7.867], [-0.002, -9.08, -7.691], [0.022, -5.423, -7.361], [1.558, -8.162, -7.312], [-0.027, -0.027, -7.318], [-1.597, -8.22, -7.292], [-4.671, -2.685, -7.326], [-1.56, -2.745, -7.324], [-3.149, -5.461, -7.323], [0.013, -10.888, -7.25], [-1.602, -8.175, -5.411], [-3.15, -5.443, -5.447], [-4.704, -2.718, -5.449], [1.581, -8.152, -5.423], [0.004, -5.436, -5.472], [-1.567, -2.736, -5.448], [-3.139, -0.012, -5.386], [-0.015, -0.009, -5.44], [-3.162, -9.084, -4.742], [1.571, -6.347, -4.752], [0.012, -3.631, -4.76], [-0.002, -9.07, -4.758], [-1.572, -6.353, -4.763], [-3.141, -3.633, -4.752], [-4.724, -0.904, -4.747], [-1.573, -0.921, -4.74], [-3.145, -9.08, -2.798], [1.573, -6.356, -2.798], [0.0, -3.632, -2.798], [0.0, -9.08, -2.798], [-1.573, -6.356, -2.798], [-3.145, -3.632, -2.798], [-4.718, -0.908, -2.798], [-1.573, -0.908, -2.798], [-1.573, -8.172, -2.226], [-3.145, -5.448, -2.226], [-4.718, -2.724, -2.226], [1.573, -8.172, -2.226], [0.0, -5.448, -2.226], [-1.573, -2.724, -2.226], [-3.145, 0.0, -2.226], [0.0, 0.0, -2.226], [-1.573, -8.172, -0.334], [-3.145, -5.448, -0.334], [-4.718, -2.724, -0.334], [1.573, -8.172, -0.334], [0.0, -5.448, -0.334], [-1.573, -2.724, -0.334], [-3.145, 0.0, -0.334], [0.0, 0.0, -0.334], [-3.145, -9.08, 0.334], [1.573, -6.356, 0.334], [0.0, -3.632, 0.334], [0.0, -9.08, 0.334], [-1.573, -6.356, 0.334], [-3.145, -3.632, 0.334], [-4.718, -0.908, 0.334], [-1.573, -0.908, 0.334], [-3.145, -9.08, 2.3], [1.573, -6.356, 2.3], [0.0, -3.632, 2.3], [0.0, -9.08, 2.3], [-1.573, -6.356, 2.3], [-3.145, -3.632, 2.3], [-4.718, -0.908, 2.3], [-1.573, -0.908, 2.3], [-1.573, -8.172, 2.872], [-3.145, -5.448, 2.872], [-4.718, -2.724, 2.872], [1.573, -8.172, 2.872], [0.0, -5.448, 2.872], [-1.573, -2.724, 2.872], [-3.145, 0.0, 2.872], [0.0, 0.0, 2.872], [-1.576, -8.171, 4.767], [-3.15, -5.446, 4.765], [-4.717, -2.724, 4.766], [1.569, -8.17, 4.764], [-0.003, -5.447, 4.767], [-1.573, -2.724, 4.766], [-3.144, 0.001, 4.765], [0.001, 0.0, 4.766], [-3.151, -9.078, 5.427], [1.57, -6.355, 5.433], [0.001, -3.631, 5.43], [-0.002, -9.079, 5.429], [-1.578, -6.352, 5.43], [-3.144, -3.632, 5.433], [-4.715, -0.908, 5.427], [-1.572, -0.908, 5.43], [-4.708, -0.908, 7.39], [0.007, -3.631, 7.392], [-3.156, -9.078, 7.389], [-1.585, -6.351, 7.392], [-0.005, -9.08, 7.393], [1.567, -6.356, 7.398], [-3.14, -3.633, 7.398], [-1.566, -0.908, 7.396], [-1.582, -8.17, 7.949], [-3.133, -10.894, 7.952], [-0.008, -5.448, 7.961], [-4.71, -2.723, 7.965], [-1.564, -2.726, 7.966], [0.008, -10.895, 7.965], [1.562, -8.17, 7.972], [-3.158, -5.446, 7.98], [-1.598, -8.166, 9.838], [-3.112, -10.884, 9.849], [-0.031, -5.45, 9.853], [-1.55, -2.717, 9.868], [-4.706, -2.725, 9.864], [-3.126, -0.003, 9.874], [1.54, -8.172, 9.884], [-3.18, -5.438, 9.894], [-1.52, -0.908, 10.535], [-3.15, -9.082, 10.539], [-1.589, -6.363, 10.541], [0.033, -3.642, 10.563], [-4.69, -0.912, 10.579], [-0.046, -9.08, 10.58], [-3.121, -3.618, 10.591], [1.524, -6.352, 10.61], [-0.09, -7.227, 12.774], [-1.514, -9.66, 12.783], [-1.211, -3.631, 12.824], [0.206, -1.176, 12.819], [-3.658, -2.388, 12.83], [1.273, -4.807, 12.824], [0.907, -10.903, 12.847], [-2.578, -6.032, 12.87], [2.352, -8.444, 12.879], [-0.675, -5.398, 14.733], [-1.762, -1.787, 14.762], [0.372, -9.022, 14.777], [-1.982, -7.812, 14.789], [0.634, -3.002, 14.796], [-4.115, -0.523, 14.802], [2.742, -10.286, 14.804], [-3.069, -4.168, 14.811], [1.698, -6.642, 14.814], [-1.217, -3.592, 16.714], [-0.166, -7.212, 16.717], [0.874, -10.849, 16.716], [-2.595, -5.999, 16.771], [-1.552, -9.617, 16.772], [-3.65, -2.358, 16.774], [1.211, -4.804, 16.776], [2.258, -8.446, 16.775], [0.156, -1.178, 16.773], [-3.129, -4.181, 18.796], [-2.084, -7.808, 18.802], [-4.182, -0.546, 18.795], [1.736, -6.622, 18.797], [2.782, -10.253, 18.797], [0.687, -2.992, 18.798], [-0.697, -5.402, 18.85], [0.348, -9.031, 18.847], [-1.747, -1.77, 18.843], [-0.173, -7.218, 20.773], [0.875, -10.851, 20.762], [-1.221, -3.584, 20.768], [-2.558, -5.98, 20.78], [-1.51, -9.617, 20.773], [-3.606, -2.351, 20.771], [1.162, -4.821, 20.776], [2.207, -8.452, 20.774], [0.113, -1.188, 20.768], [-0.697, -5.395, 22.699], [0.352, -9.047, 22.696], [-1.748, -1.761, 22.69], [-2.081, -7.818, 22.746], [-4.182, -0.552, 22.751], [-3.129, -4.165, 22.749], [1.734, -6.626, 22.749], [2.785, -10.262, 22.746], [0.689, -2.981, 22.747], [-2.598, -5.985, 24.76], [-1.549, -9.663, 24.781], [-3.661, -2.327, 24.807], [2.269, -8.47, 24.772], [0.167, -1.172, 24.796], [1.212, -4.774, 24.766], [-0.172, -7.229, 24.808], [0.876, -10.865, 24.854], [-1.218, -3.553, 24.824]]}, "structure_relaxed_in_r2scan": {"lattice_angstrom": [[-6.291, 0.0, 0.0], [3.145, -10.896, 0.0], [1.596, 2.056, 40.432]], "species": ["Pt", "Ti", "Ti", "Ti", "Pt", "Pt", "Pt", "Pt", "Pt", "Pt", "Pt", "Pt", "Pt", "Pt", "Pt", "Pt", "Pt", "Pt", "Ga", "Ga", "Ga", "Ga", "Ga", "Ga", "Pt", "Ga", "N", "N", "N", "N", "N", "N", "N", "N", "Al", "Al", "Al", "Al", "Al", "Al", "Al", "Al", "N", "N", "N", "N", "N", "N", "N", "N", "Ga", "Ga", "Ga", "Ga", "Ga", "Ga", "Ga", "Ga", "N", "N", "N", "N", "N", "N", "N", "N", "Al", "Al", "Al", "Al", "Al", "Al", "Al", "Al", "N", "N", "N", "N", "N", "N", "N", "N", "Ga", "Ga", "Ga", "Ga", "Ga", "Ga", "Ga", "Ga", "N", "N", "N", "N", "N", "N", "N", "N", "Al", "Al", "Al", "Al", "Al", "Al", "Al", "Al", "N", "N", "N", "N", "N", "N", "N", "N", "Ga", "Ga", "Ga", "Ga", "Ga", "Ga", "Ga", "Ga", "N", "N", "N", "N", "N", "N", "N", "N", "Al", "Al", "Al", "Al", "Al", "Al", "Al", "Al", "N", "N", "N", "N", "N", "N", "N", "N", "Ga", "Ga", "Ga", "Ga", "Ga", "Ga", "Ga", "Ga", "Pt", "Pt", "Pt", "Pt", "Pt", "Pt", "Pt", "Pt", "Pt", "Ti", "Ti", "Ti", "Pt", "Pt", "Pt", "Pt", "Pt", "Pt", "Pt", "Pt", "Pt", "Pt", "Pt", "Pt", "Pt", "Pt", "Pt", "Pt", "Pt", "Pt", "Pt", "Pt", "Pt", "Pt", "Pt", "Pt", "Ti", "Ti", "Ti", "Pt", "Pt", "Pt", "Pt", "Pt", "Pt", "Pt", "Pt", "Pt", "Pt", "Pt", "Pt", "Pt", "Pt", "Pt", "Pt", "Pt", "Pt", "Pt", "Pt", "Pt", "Pt", "Pt", "Pt"], "cartesian_positions_angstrom": [[0.138, -8.676, -13.792], [-2.263, -7.469, -13.765], [-4.318, -0.19, -13.765], [-3.311, -3.829, -13.729], [1.706, -6.155, -13.691], [2.725, -9.913, -13.74], [-1.985, -1.522, -13.696], [-0.971, -5.057, -13.676], [0.686, -2.504, -13.557], [-0.249, -6.847, -11.799], [0.762, -10.48, -11.89], [2.132, -8.079, -11.768], [-1.72, -9.279, -11.855], [-1.382, -3.246, -11.654], [1.116, -4.466, -11.563], [-2.754, -5.716, -11.495], [-3.795, -1.958, -11.432], [0.026, -0.785, -11.357], [1.541, -6.438, -9.961], [-3.137, -3.818, -9.923], [-1.887, -1.051, -9.871], [2.709, -9.426, -9.868], [0.171, -3.146, -9.815], [-4.501, -0.274, -9.733], [-0.034, -9.007, -9.798], [-1.482, -6.861, -9.741], [1.579, -6.355, -7.976], [0.032, -3.575, -7.926], [-3.192, -9.127, -7.924], [-1.631, -0.949, -7.907], [-3.137, -3.662, -7.959], [-4.717, -0.869, -7.855], [-1.572, -6.386, -7.877], [-0.002, -9.08, -7.672], [0.016, -5.44, -7.37], [1.557, -8.17, -7.317], [-0.038, -0.028, -7.304], [-1.595, -8.226, -7.292], [-4.679, -2.694, -7.32], [-1.58, -2.742, -7.319], [-3.148, -5.467, -7.344], [-0.001, -10.882, -7.241], [-1.602, -8.177, -5.404], [-3.149, -5.446, -5.452], [-4.707, -2.724, -5.437], [1.581, -8.154, -5.417], [0.002, -5.444, -5.468], [-1.572, -2.738, -5.437], [-3.144, -0.013, -5.371], [-0.019, -0.011, -5.422], [-3.162, -9.084, -4.742], [1.572, -6.35, -4.757], [0.008, -3.638, -4.764], [-0.003, -9.07, -4.761], [-1.575, -6.356, -4.768], [-3.144, -3.64, -4.753], [-4.728, -0.909, -4.746], [-1.577, -0.924, -4.738], [-3.145, -9.08, -2.798], [1.573, -6.356, -2.798], [0.0, -3.632, -2.798], [0.0, -9.08, -2.798], [-1.573, -6.356, -2.798], [-3.145, -3.632, -2.798], [-4.718, -0.908, -2.798], [-1.573, -0.908, -2.798], [-1.573, -8.172, -2.226], [-3.145, -5.448, -2.226], [-4.718, -2.724, -2.226], [1.573, -8.172, -2.226], [0.0, -5.448, -2.226], [-1.573, -2.724, -2.226], [-3.145, 0.0, -2.226], [0.0, 0.0, -2.226], [-1.573, -8.172, -0.334], [-3.145, -5.448, -0.334], [-4.718, -2.724, -0.334], [1.573, -8.172, -0.334], [0.0, -5.448, -0.334], [-1.573, -2.724, -0.334], [-3.145, 0.0, -0.334], [0.0, 0.0, -0.334], [-3.145, -9.08, 0.334], [1.573, -6.356, 0.334], [0.0, -3.632, 0.334], [0.0, -9.08, 0.334], [-1.573, -6.356, 0.334], [-3.145, -3.632, 0.334], [-4.718, -0.908, 0.334], [-1.573, -0.908, 0.334], [-3.145, -9.08, 2.3], [1.573, -6.356, 2.3], [0.0, -3.632, 2.3], [0.0, -9.08, 2.3], [-1.573, -6.356, 2.3], [-3.145, -3.632, 2.3], [-4.718, -0.908, 2.3], [-1.573, -0.908, 2.3], [-1.573, -8.172, 2.872], [-3.145, -5.448, 2.872], [-4.718, -2.724, 2.872], [1.573, -8.172, 2.872], [0.0, -5.448, 2.872], [-1.573, -2.724, 2.872], [-3.145, 0.0, 2.872], [0.0, 0.0, 2.872], [-1.583, -8.166, 4.763], [-3.157, -5.441, 4.761], [-4.722, -2.719, 4.762], [1.562, -8.165, 4.76], [-0.009, -5.442, 4.764], [-1.58, -2.719, 4.763], [-3.151, 0.006, 4.761], [-0.006, 0.005, 4.762], [-3.159, -9.073, 5.429], [1.564, -6.35, 5.434], [-0.005, -3.624, 5.43], [-0.009, -9.073, 5.429], [-1.586, -6.347, 5.43], [-3.152, -3.628, 5.436], [-4.722, -0.903, 5.43], [-1.58, -0.902, 5.431], [-4.726, -0.899, 7.388], [-0.01, -3.619, 7.388], [-3.175, -9.067, 7.386], [-1.602, -6.34, 7.387], [-0.023, -9.069, 7.386], [1.552, -6.346, 7.394], [-3.156, -3.624, 7.398], [-1.584, -0.896, 7.39], [-1.599, -8.158, 7.952], [-3.152, -10.883, 7.958], [-0.025, -5.436, 7.962], [-4.728, -2.712, 7.975], [-1.582, -2.712, 7.97], [-0.013, -10.881, 7.972], [1.541, -8.158, 7.98], [-3.174, -5.436, 7.991], [-1.628, -8.146, 9.83], [-3.142, -10.865, 9.846], [-0.058, -5.431, 9.841], [-1.577, -2.688, 9.861], [-4.736, -2.71, 9.87], [-3.164, 0.02, 9.868], [1.505, -8.153, 9.882], [-3.204, -5.421, 9.9], [-1.554, -0.879, 10.55], [-3.179, -9.061, 10.54], [-1.604, -6.35, 10.56], [-0.001, -3.628, 10.571], [-4.723, -0.893, 10.593], [-0.084, -9.058, 10.606], [-3.141, -3.595, 10.602], [1.49, -6.332, 10.628], [-0.063, -7.236, 12.757], [-1.487, -9.687, 12.801], [-1.184, -3.639, 12.831], [0.253, -1.188, 12.854], [-3.631, -2.406, 12.856], [1.303, -4.818, 12.84], [0.942, -10.934, 12.87], [-2.563, -6.04, 12.896], [2.385, -8.449, 12.898], [-0.641, -5.416, 14.743], [-1.722, -1.793, 14.785], [0.404, -9.041, 14.785], [-1.933, -7.832, 14.779], [0.678, -3.026, 14.799], [-4.088, -0.549, 14.809], [2.799, -10.288, 14.808], [-3.039, -4.178, 14.813], [1.742, -6.659, 14.806], [-1.185, -3.612, 16.716], [-0.131, -7.226, 16.716], [0.909, -10.863, 16.714], [-2.558, -6.018, 16.77], [-1.513, -9.63, 16.78], [-3.61, -2.376, 16.785], [1.236, -4.824, 16.779], [2.282, -8.461, 16.776], [0.182, -1.2, 16.778], [-3.097, -4.198, 18.799], [-2.052, -7.817, 18.799], [-4.15, -0.557, 18.797], [1.75, -6.644, 18.794], [2.796, -10.271, 18.792], [0.701, -3.014, 18.799], [-0.673, -5.419, 18.848], [0.37, -9.047, 18.842], [-1.723, -1.788, 18.839], [-0.156, -7.233, 20.771], [0.892, -10.864, 20.763], [-1.208, -3.6, 20.765], [-2.544, -5.996, 20.77], [-1.496, -9.627, 20.758], [-3.591, -2.367, 20.754], [1.173, -4.842, 20.77], [2.221, -8.466, 20.767], [0.129, -1.205, 20.756], [-0.688, -5.412, 22.694], [0.362, -9.064, 22.687], [-1.734, -1.779, 22.678], [-2.064, -7.832, 22.726], [-4.165, -0.566, 22.72], [-3.111, -4.177, 22.728], [1.743, -6.643, 22.744], [2.795, -10.283, 22.725], [0.7, -3.002, 22.726], [-2.583, -5.988, 24.738], [-1.531, -9.681, 24.751], [-3.644, -2.34, 24.779], [2.296, -8.49, 24.749], [0.192, -1.198, 24.756], [1.236, -4.777, 24.747], [-0.15, -7.24, 24.792], [0.893, -10.883, 24.825], [-1.206, -3.57, 24.803]]}}], "notes_on_the_results": {"notes": ["the search could add or remove atoms at the chemical potentials given, as if from a reservoir, and the interface energy includes what that gained; had the two crystals been their only source, with pure elements left over or the alloy's proportions shifted, the same cells would give 1.26 J/m², or less if those elements reacted in turn"]}, "run_times": ["structure search with the learned potential PET-MAD, 3 runs (156 to 217 atoms): 563 to 777 s each on 16 vCPUs (AMD EPYC, Intel Xeon).", "r²SCAN relaxation in our DFT code (217 atoms): 510 s on 16 vCPUs (Intel Xeon).", "r²SCAN single point in our DFT code (217 atoms): 666 s on 60 vCPUs (AMD EPYC)."]}